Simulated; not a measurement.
{"series": "The intrinsic stacking fault on (1 1 1) in diamond-cubic Ge with a guest on a twelfth of the sites of Ge", "what_changes": "the guest", "about": "These values are gathered from the members' own records, and the series may have further members that aren't given here. A pair of members is compared in the methods that have both. The methods disagree on it if two put it in opposite orders, each by more than any stated margin, and it's otherwise too close to tell if one is within that margin. Signs are counted likewise. A percentage is null where the mean size is within the margin. Agreement between methods doesn't show that they're right.", "quantities": [{"quantity": "the fault's energy, in mJ/m²", "methods_and_checks": ["r²SCAN relaxed a member in the DFT code, with plane waves and PAW, and any other functional is a single point on that structure, scaled to its own volume but for HSE06 and TASK. The changes from the pure host missed their check against six measured alloys, of Cu, Ag, Ni and Ge. All fell, as measured, but five fell too far, and the median error was 91% (19 mJ/m²). In Cu that can take the energy below zero, where the measured ones stay positive. The one semiconductor was GeSi, whose measured change is within its own error. Real alloys needn't be random."], "members": [{"member": "none", "r2SCAN": 78.0, "HSE06": 68.5, "PBEsol": 70.7}, {"member": "Sn", "note": "Its 3 quasirandom cells span 4.0 mJ/m². In HSE06 the DFT code warned of gap_may_close. That is a numerical caution on a cell with little or no gap, and not a finding.", "r2SCAN": 72.9, "HSE06": 64.2, "PBEsol": 66.8}], "agreement": {"margin": 3.0, "all methods": {"on_each_member's_sign": {"agree": 2, "disagree": 0}, "on_each_pair's_order": {"agree": 1, "disagree": 0}}, "HSE06 against r2SCAN": {"on_each_member's_sign": {"agree": 2, "disagree": 0}, "on_each_pair's_order": {"agree": 1, "disagree": 0}, "mean_difference": -9.1, "mean_absolute_difference_as_percent_of_the_mean_size": 12.1, "mean_absolute_difference_in_changes_between_members_as_percent_of_their_mean_size": 15.7}, "PBEsol against r2SCAN": {"on_each_member's_sign": {"agree": 2, "disagree": 0}, "on_each_pair's_order": {"agree": 1, "disagree": 0}, "mean_difference": -6.7, "mean_absolute_difference_as_percent_of_the_mean_size": 8.9, "mean_absolute_difference_in_changes_between_members_as_percent_of_their_mean_size": 23.5}}}]}